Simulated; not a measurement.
{"formula": "FeSe2", "space_group": "Pnnm", "property": "sound speeds, the Debye temperature, and rough estimates of the thermal conductivity", "method": {"name": "Christoffel's equation for sound, starting from the crystal as relaxed in vdW-DF-cx", "program": "VASP 6.6.1", "run_in": "vdW-DF-cx", "by_quantity": ["Debye temperature, longitudinal speed of sound, transverse speed of sound: vdW-DF-cx, from the elastic constants"], "in_general": "The elastic constants, from strained cells in the ground state's own method, give the speeds and the Debye temperature. Cahill's model gives the conductivity of a glass, and Slack's formula a rough one for the crystal, with no scattering calculated and the anharmonicity guessed from Poisson's ratio. In our test on 51 measured crystals, with r²SCAN's elastic constants, Slack's was typically off by a factor of 2.6, either way. The ground state's own program gives the stresses. Our own scripts fit the elastic constants to them, and apply the published formulas."}, "values": {"longitudinal_sound_speed_of_a_polycrystal_in_km/s": 6.02, "shear_sound_speed_of_a_polycrystal_in_km/s": 3.68, "Debye_mean_of_the_sound_speeds_in_km/s": 4.04, "highest_sound_speed_in_any_direction_in_km/s": 6.59, "lowest_sound_speed_in_any_direction_in_km/s": 3.16, "acoustic_impedance_of_a_polycrystal_in_MRayl": 44.1, "Debye_temperature_from_the_elastic_constants_in_K": 476, "least_lattice_thermal_conductivity_at_300_K_by_Cahill's_model_in_W/(m_K)": 1.01, "lattice_thermal_conductivity_at_300_K_by_Slack's_formula_in_W/(m_K)": 38.7}, "structure": {"cell": {"a": 4.759, "b": 5.727, "c": 3.558}, "sites": [["Fe", "2a", 0, 0, 0], ["Se", "4g", 0.2184, 0.3664, 0]], "relaxed_in": "vdW-DF-cx", "starting_structure": "a measured one from the Crystallography Open Database"}, "notes_on_the_results": {"notes": ["Sound, from the elastic constants by VASP's vdW-DF-cx: in a polycrystal 6.02 km/s lengthwise and 3.68 in shear, from a bulk modulus of 133 GPa, a shear modulus of 99.3 GPa and a density of 7.32 g/cm³. Its acoustic impedance is 44.1 MRayl.", "The three waves' speeds in km/s are 5.66, 4.13 and 3.89 along a; 6.59, 4.13 and 3.18 along b; 5.87, 3.89 and 3.18 along c. Over all directions they range from 3.16 to 6.59.", "Debye temperature: 476 K, from a mean speed of 4.04 km/s, which is over the single crystal's directions and weights the slowest waves most.", "Cahill's model gives 1.01 W/(m K) at 300 K for the conductivity that its lattice would have as a glass, which is roughly the least that it could have.", "Slack's formula gives 39 W/(m K) at 300 K, for 6 atoms in the primitive cell and a Grüneisen parameter of 1.29, which is only guessed from Poisson's ratio, 0.20. No scattering of phonons was calculated."]}, "run_times": {"this_calculation": ["The learned potential PET-OMat, finite-difference Hessian to precondition DFT's relaxation, 6 runs (6 atoms): 7 to 14 s each on 4 vCPUs, summing to 61 s.", "VASP, vdW-DF-cx relaxation in a fixed cell for the elastic constants, 6 runs (6 atoms, 3,192 k-points): from 5.7 min to 12 min (both of those: 3 steps) on 16 vCPUs, summing to 53 min.", "Together these used 14 vCPU-hours."]}}